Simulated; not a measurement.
{"formula": "Ti(PO4)F", "space_group": "C2/c", "property": "electronic permittivity and Born charges", "method": {"name": "HSE06 perturbation theory, with the ions held, on the structure from r²SCAN", "program": "dft", "known_error": "In our tests of HSE06 on 19 crystals without moments, the electronic permittivity was typically 2% from the measured one, and at worst 35% too low."}, "notes": ["The indices and the reflectance, at normal incidence, hold well below the gap and above the vibrations, and the polarisability is by Clausius and Mossotti's relation. A single permittivity is a mean over directions, and the single index and the reflectance follow from the mean electronic permittivity. The principal indices are listed lowest first, and the birefringence is their spread.", "Tensors have x along a and y in the plane of a and b, and a Born tensor is that of the atom at its site's listed position, with a row for each direction of the field. An element's sites are numbered in the structure's order.", "The structure's stability wasn't tested in HSE06.", "The remaining notes are on the crystal's structure and ground state.", "In a wide-gap oxide of Ti, V, Nb, Ta, Mo or W, the gap in r²SCAN is typically 0 to 15% below the measured edge of absorption, by our tests."], "values": {"electronic_permittivity": 3.44, "refractive_index": 1.86, "principal_refractive_indices": [1.764, 1.852, 1.946], "birefringence": 0.182, "reflectance_below_the_gap": 0.09, "electronic_polarisability_Å3_per_formula_unit": 8.98, "electronic_permittivity_tensor": [[3.6, 0, -0.3], [0, 3.43, 0], [-0.3, 0, 3.3]], "born_charges_e": [{"site": "Ti", "mean": 5.61, "tensor": [[6.04, 0.72, -0.46], [1.76, 5.2, -0.23], [-0.38, 1.32, 5.58]]}, {"site": "P", "mean": 5.03, "tensor": [[5.36, 0, -0.59], [0, 5.08, 0], [-0.75, 0, 4.64]]}, {"site": "O1", "mean": -2.37, "tensor": [[-3.56, -0.75, 1.46], [-1.13, -1.61, 0.61], [1.5, 0.36, -1.94]]}, {"site": "O2", "mean": -2.23, "tensor": [[-1.5, -0.85, -0.41], [-0.73, -3.22, -1.0], [-0.41, -1.39, -1.96]]}, {"site": "F", "mean": -1.45, "tensor": [[-1.29, 0, -1.05], [0, -0.63, 0], [-1.05, 0, -2.42]]}]}, "structure": {"cell": {"a": 7.334, "b": 7.123, "c": 7.317, "beta": 118.73}, "sites": [["Ti", "4c", 0.25, 0.25, 0], ["P", "4e", 0, 0.1286, 0.25], ["O", "8f", 0.1034, 0.2538, 0.1567], ["O", "8f", 0.1644, -0.0027, 0.9199], ["F", "4e", 0, 0.6685, 0.25]], "relaxed_in": "r²SCAN", "starting_structure": "a calculated one from the Materials Project"}, "ground_state": {"method": "r²SCAN", "program": "dft", "energy_above_hull_meV_per_atom": 0, "magnetic_order": "none"}, "run_times": {"this_property": ["HSE06 single point (14 atoms, 16 k-points): 10 s on 16 vCPUs (AMD EPYC).", "HSE06 DFPT permittivity and Born charges with their ground state (14 atoms, 16 k-points, further k-points of its own for the field's response): 37 s on 16 vCPUs (AMD EPYC).", "Together these used 13 vCPU-minutes."]}}